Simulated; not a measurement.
{"formula": "LaIrAsO", "space_group": "P4/nmm", "property": "electric field gradients and quadrupole couplings", "method": {"name": "r²SCAN", "program": "dft", "known_error": "These runs use's own PAW data, which differ from the ground state's."}, "notes": ["The gradients are for atoms at rest. Vzz is the tensor's principal value of largest size. A coupling is the size of eQVzz/h, for the isotope's tabulated quadrupole moment Q (Stone, IAEA, INDC(NDS)-0833, 2021).", "Spin–orbit coupling is left out, which can move the gradients at and beside Ir. In our tests it moved some heavy elements' by next to nothing, and Bi's in Bi₂Se₃ by over half."], "caution": "Some of these results are doubtful; see the notes after them.", "values": {"sites": {"La": {"Vzz_1e21_V_per_m2": 4.04, "asymmetry": 0.0, "isotope": "139La", "quadrupole_coupling_size_MHz": 20.1, "highest_NQR_line_MHz": 4.31}, "Ir": {"Vzz_1e21_V_per_m2": 2.9, "asymmetry": 0.0, "Vzz_axis": "along c", "isotope": "191Ir", "quadrupole_coupling_size_MHz": 57.1, "highest_NQR_line_MHz": 28.6}, "As": {"Vzz_1e21_V_per_m2": -7.45, "asymmetry": 0.0, "isotope": "75As", "quadrupole_coupling_size_MHz": 56.0, "highest_NQR_line_MHz": 28.0}, "O": {"Vzz_1e21_V_per_m2": 1.08, "asymmetry": 0.0, "isotope": "17O", "quadrupole_coupling_size_MHz": 0.667, "highest_NQR_line_MHz": 0.2}}}, "structure": {"origin_choice": 2, "cell": {"a": 4.086, "c": 8.701}, "sites": [["La", "2c", 0.25, 0.25, 0.3598], ["Ir", "2a", 0.75, 0.25, 0], ["As", "2c", 0.25, 0.25, 0.8415], ["O", "2b", 0.75, 0.25, 0.5]], "relaxed_in": "r²SCAN", "starting_structure": "a calculated one from the Alexandria database"}, "ground_state": {"method": "r²SCAN", "program": "dft", "energy_above_hull_meV_per_atom": 0, "magnetic_order": "none"}, "notes_on_the_results": {"notes": ["By Löwdin's projections in the DFT code, Ir's d orbitals hold 8.08 electrons, and dxy + dx²−y² − (dxz + dyz)/2 − dz² is −0.17, with z along the axis of Vzz. These counts move charge from anions to cations, so they compare only between sites with like neighbours, and to about 0.03 electron. A positive imbalance makes Vzz more positive, but uneven p orbitals, which aren't counted, often outweigh it.", "The gradient at Ir is less sure than the known error says.", "At La, As and O, a coarser mesh of k-points may change the gradient by up to a quarter, or by 0.04 × 10²¹ V/m² where it is small."]}, "run_times": {"this_property": ["r²SCAN single point with electric field gradients (8 atoms, 2,700 k-points): 82 s on 4 vCPUs (Intel Xeon).", "r²SCAN single point with electric field gradients on a coarser k-mesh as a check (8 atoms, 1,210 k-points): 22 s on 4 vCPUs (Intel Xeon).", "r²SCAN single point (8 atoms, 576 k-points): 24 s on 4 vCPUs (AMD EPYC).", "Together these used 8.5 vCPU-minutes."]}}